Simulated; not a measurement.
{"material": "amorphous In₇₉Zn₂₁ oxide", "family": "amorphous oxide semiconductors", "design": {"base": "In", "second": "Zn", "second_percent": 21, "third": null, "third_percent": 0, "fourth": null, "fourth_percent": 0}, "nominal_atomic_percent": {"In": 32.99, "O": 58.25, "Zn": 8.77}, "method": "One cell of this glass, which learned potentials quenched from the melt and DFT then relaxed. One cell's values scatter about the glass's. Springs kept the hot anions from pairing. So fast a quench leaves more disorder than a real glass has, and the composition may really crystallise or unmix. VASP then calculated the cells in r²SCAN+rVV10 at one k-point, without spin. A cell counts as relaxed if no force is over 0.15 eV/Å. A learned potential proposes how the ions follow a strain or a field, and directions in which it slides are pinned. That can leave one cell's modulus a fifth too high. The moduli are Voigt's averages, an upper bound. Neighbours are counted within 1.32 times the cation's usual distance to its three nearest anions, and their means are over the cations. The mean bond length averages each kind of bond's median. The formation energy is from the elements' crystals and molecules, whose runs had their own cutoff and k-meshes, with no correction. The electrons' responses are plain r²SCAN's. ε∞ is from our DFT code, by perturbation theory on a 3×3×3 mesh, with the cells as VASP had relaxed them. The ions' part of κ is VASP's, with Born charges from a finite field at one k-point. The spectrum is VASP's, of independent electrons on a 3×3×3 mesh, with the empty bands raised by HSE06's shift. Tauc's line is fitted where α is 30,000 to 200,000 per cm, and no gap is given where it ends well below the cells' lowest transitions. The index is at 633 nm, from our DFT code's ε∞, with that spectrum's dispersion.", "check_against_measurements": {"summary": "Against measurements on dense films and bulk glasses of oxides and oxynitrides, this method's mean error, and its root-mean-square error in a change, were: density 1% low and 5% (45 cases); Young's modulus 18% low and 21% (29 cases); index 1% high and 3% (34 cases); dielectric constant κ 3% low and 37% (76 cases); Tauc gap 13% low and 23% (31 cases, and 1 with no value). Over amorphous materials of all sorts, they were 1% high and 2% for 50 bond lengths, and 1% high and 13% for 53 coordination numbers. No formation energy or thermal conductivity was compared. Those cases had ε∞ from VASP's finite field at one k-point, so the index and κ with our DFT code's ε∞ haven't been compared with measurements.", "properties": {"density": {"bar": "met", "least_change_taken_as_resolved": "12%"}, "Young's modulus": {"bar": "missed, with an error in a change of 21% (23% among films), against a bar of 11% and 64% for predicting no change", "least_change_taken_as_resolved": "26%"}, "refractive index": {"bar": "missed, with an error in a change of 4.1% among films, against a bar of 3.5% and 19% for predicting no change", "least_change_taken_as_resolved": "7%"}, "dielectric constant κ": {"bar": "missed, with an error in a change of 37% (45% among films), against a bar of 15% and 90% for predicting no change", "least_change_taken_as_resolved": "57%"}, "mean bond length": {"bar": "missed, with an error in a change of 2.7% among films, against a bar of 2% and 22% for predicting no change", "least_change_taken_as_resolved": "4%"}, "mean coordination number": {"bar": "missed, with an error in a change of 13% (15% among films), against a bar of 10% and 69% for predicting no change", "least_change_taken_as_resolved": "17%"}}}, "atoms_in_the_cell": {"In": 34, "O": 60, "Zn": 9}, "density_g_per_cm3": 6.786, "youngs_modulus_gpa": 113.019, "mean_coordination": 5.395, "mean_bond_length_angstrom": 2.14, "formation_energy_ev_per_atom": -1.748, "static_dielectric_constant": 14.761, "refractive_index": 2.238, "bulk_modulus_gpa": 120.519, "shear_modulus_gpa": 42.055, "electronic_dielectric_constant": 4.617, "hse06_gap_between_levels_at_gamma_ev": 1.99, "failures": [], "structure_from_the_learned_potential": {"cubic_cell_side_angstrom": 11.049, "positions_angstrom": {"In": [[1.219, 10.269, 1.269], [5.156, 6.328, 10.908], [8.999, 9.927, 3.128], [7.297, 9.034, 0.368], [11.041, 1.75, 3.773], [6.445, 5.854, 8.155], [10.93, 10.37, 9.421], [8.86, 2.628, 8.668], [8.698, 8.077, 8.854], [4.728, 8.806, 7.928], [6.033, 2.793, 6.635], [5.946, 0.608, 1.71], [5.849, 3.108, 10.018], [2.963, 1.773, 1.781], [5.072, 0.077, 4.967], [0.642, 4.991, 5.482], [1.941, 10.623, 6.062], [7.105, 8.668, 5.582], [8.606, 5.741, 5.797], [9.386, 0.176, 6.374], [8.418, 5.095, 10.712], [2.05, 7.181, 10.567], [6.556, 0.219, 8.602], [5.483, 5.689, 4.944], [2.006, 5.046, 2.239], [10.106, 7.585, 0.904], [3.209, 1.033, 9.229], [4.643, 8.487, 2.692], [3.251, 5.191, 7.558], [5.507, 3.719, 2.066], [8.856, 1.614, 0.767], [0.739, 2.189, 7.598], [3.052, 2.948, 4.933], [7.995, 2.758, 3.869]], "O": [[4.364, 0.723, 3.007], [7.741, 1.462, 7.216], [7.127, 2.308, 1.993], [10.125, 0.982, 8.313], [3.625, 3.685, 2.977], [3.973, 7.909, 9.922], [9.067, 9.368, 5.191], [6.255, 1.896, 4.813], [1.173, 9.087, 10.496], [7.971, 10.872, 1.513], [7.393, 1.509, 10.123], [9.793, 6.408, 9.704], [1.874, 2.628, 9.438], [9.106, 0.857, 4.257], [9.018, 5.739, 1.573], [6.363, 4.598, 0.4], [9.469, 4.249, 4.627], [7.298, 6.881, 4.548], [3.41, 1.091, 5.74], [0.317, 0.958, 5.777], [6.977, 9.359, 9.316], [0.639, 6.044, 3.555], [2.131, 6.259, 6.237], [4.744, 2.24, 0.581], [4.445, 4.139, 5.977], [9.381, 9.053, 10.599], [9.802, 2.774, 2.393], [10.047, 9.377, 7.704], [1.138, 8.863, 5.109], [10.834, 9.125, 2.349], [10.792, 0.621, 0.149], [7.072, 6.79, 9.995], [1.683, 3.334, 0.99], [4.543, 10.52, 9.116], [4.914, 6.862, 7.096], [2.799, 0.264, 0.185], [6.029, 9.566, 3.943], [10.358, 3.78, 7.684], [3.319, 5.564, 0.587], [7.461, 4.153, 8.993], [1.189, 3.465, 4.042], [8.321, 8.231, 2.044], [1.749, 5.626, 9.12], [1.426, 0.698, 2.76], [5.403, 9.786, 0.985], [2.632, 8.717, 2.086], [3.622, 9.372, 6.195], [6.669, 4.615, 3.501], [4.668, 4.848, 9.151], [6.158, 10.125, 6.743], [5.097, 1.985, 8.37], [0.786, 6.455, 0.967], [1.93, 3.615, 6.668], [10.434, 6.394, 6.53], [9.638, 3.235, 10.604], [7.775, 7.288, 7.164], [5.855, 7.18, 1.608], [4.088, 6.959, 4.068], [6.926, 4.691, 6.411], [1.644, 0.154, 8.111]], "Zn": [[2.925, 7.741, 5.43], [10.931, 5.479, 8.451], [7.425, 6.492, 2.578], [2.517, 4.242, 10.379], [1.166, 7.995, 3.265], [10.108, 4.727, 2.787], [3.896, 9.698, 10.83], [10.652, 8.302, 6.141], [0.409, 2.442, 10.902]]}}, "structure_relaxed_by_dft": {"cubic_cell_side_angstrom": 11.009, "positions_angstrom": {"In": [[1.211, 10.239, 1.265], [5.141, 6.311, 10.861], [8.955, 9.889, 3.12], [7.256, 8.985, 0.369], [10.989, 1.747, 3.771], [6.42, 5.831, 8.118], [10.893, 10.333, 9.387], [8.821, 2.62, 8.632], [8.676, 8.049, 8.818], [4.721, 8.772, 7.896], [6.005, 2.771, 6.606], [5.911, 0.602, 1.71], [5.818, 3.099, 9.986], [2.943, 1.773, 1.789], [5.038, 0.051, 4.963], [0.628, 4.967, 5.462], [1.93, 10.582, 6.045], [7.081, 8.626, 5.561], [8.582, 5.703, 5.784], [9.339, 0.164, 6.353], [8.394, 5.073, 10.679], [2.044, 7.155, 10.535], [6.525, 0.217, 8.578], [5.456, 5.666, 4.922], [2.013, 5.039, 2.248], [10.071, 7.555, 0.9], [3.195, 1.036, 9.197], [4.629, 8.471, 2.661], [3.231, 5.171, 7.525], [5.49, 3.716, 2.06], [8.821, 1.6, 0.766], [0.732, 2.18, 7.571], [3.046, 2.93, 4.916], [7.959, 2.741, 3.862]], "O": [[4.323, 0.691, 3.011], [7.705, 1.453, 7.183], [7.093, 2.297, 1.988], [10.08, 0.983, 8.29], [3.625, 3.687, 2.981], [3.957, 7.871, 9.854], [9.043, 9.318, 5.172], [6.213, 1.872, 4.783], [1.182, 9.051, 10.45], [7.931, 10.823, 1.506], [7.357, 1.504, 10.092], [9.77, 6.388, 9.686], [1.861, 2.63, 9.395], [9.05, 0.845, 4.249], [8.988, 5.709, 1.57], [6.346, 4.588, 0.403], [9.451, 4.209, 4.625], [7.278, 6.845, 4.536], [3.397, 1.093, 5.754], [0.307, 0.958, 5.759], [6.943, 9.313, 9.272], [0.623, 6.028, 3.551], [2.129, 6.24, 6.192], [4.714, 2.228, 0.582], [4.426, 4.124, 5.966], [9.356, 9.034, 10.554], [9.76, 2.755, 2.379], [10.016, 9.351, 7.668], [1.142, 8.842, 5.086], [10.793, 9.102, 2.339], [10.751, 0.62, 0.156], [7.056, 6.767, 9.955], [1.687, 3.336, 0.993], [4.519, 10.479, 9.077], [4.901, 6.837, 7.034], [2.774, 0.279, 0.186], [6.026, 9.528, 3.913], [10.3, 3.775, 7.621], [3.32, 5.564, 0.602], [7.425, 4.138, 8.959], [1.193, 3.456, 4.008], [8.301, 8.193, 2.038], [1.75, 5.616, 9.081], [1.416, 0.694, 2.77], [5.366, 9.759, 0.964], [2.621, 8.686, 2.065], [3.637, 9.354, 6.148], [6.658, 4.591, 3.501], [4.638, 4.829, 9.124], [6.152, 10.097, 6.713], [5.065, 1.982, 8.342], [0.785, 6.419, 0.972], [1.914, 3.604, 6.642], [10.398, 6.374, 6.522], [9.6, 3.228, 10.56], [7.749, 7.254, 7.138], [5.86, 7.183, 1.577], [4.071, 6.916, 4.003], [6.907, 4.658, 6.386], [1.633, 0.138, 8.09]], "Zn": [[2.929, 7.718, 5.385], [10.895, 5.452, 8.429], [7.402, 6.456, 2.575], [2.529, 4.229, 10.342], [1.151, 7.963, 3.255], [10.085, 4.702, 2.774], [3.85, 9.655, 10.784], [10.616, 8.265, 6.107], [0.409, 2.453, 10.871]]}}, "run_times": ["melt and quench on the learned potential PET-MAD-S 1.6, 6 runs (98 to 103 atoms): 6,493 to 7,800 s each on 4 vCPUs (AMD EPYC, Intel Xeon).", "r²SCAN response to a field in our DFT code, 4 runs (103 atoms): 28 to 35 s each on one H100."]}